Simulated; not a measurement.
{"formula": "Na2LiGdI6", "space_group": "C2", "property": "orbital make-up of the electronic states", "method": {"name": "r²SCAN+rVV10, with Löwdin's projections of the states", "program": "our DFT code", "known_error": "In our tests on 61 crystals, our DFT code and VASP agreed within 0.05 eV on a centre and 1 point on a share nine times in ten, but another choice of orbitals often changes a share by 10 to 60% of itself, and typically moves a centre by 0.1 eV, or by 0.3 for an early metal's d and 0.7 for a metal's p."}, "notes": ["Our DFT code projects the states on free atoms' orbitals, made orthogonal by Löwdin's method, and our own script averages over energy, so counts and shares are approximate.", "A shell's centre is the mean energy of the middle 80% of its filled states, over all its element's atoms, and its marks are the means around their 10% and 90% points. Its count includes its share of the bonds, so a formally empty shell has one too.", "r²SCAN puts Gd's filled 4f states about 3 eV too high, and its empty ones too low.", "Energies are from the valence-band top, and states are counted down to −12 eV, or −17 for Gd 5d and I 5p. A shell may have gaps between its marks, so its centre is a mean and needn't be a level. Weight in a distant band can pull a mark far out, and the centre too.", "The shares of the highest filled and the lowest empty state are means over any states that are degenerate with them. Those within 0.3 eV can differ, since a flatter band nearby can outweigh that state.", "The rest of the states lies in shells that aren't named, such as most elements' outer s, or in no orbital, as between the atoms. Most metals' empty p shells aren't projected on, so their neighbours' counts and shares take in part of that weight.", "The d shell of Gd is wide enough to take in part of the neighbours' states, so its weight in the filled states can be too high.", "These states are calculated without spin–orbit coupling, which would split Gd 4f and I 5p.", "The remaining notes are on the crystal's structure and ground state.", "The gap of a halide in r²SCAN+rVV10 is typically 25 to 35% too narrow, by our tests.", "With spin–orbit coupling a gap in r²SCAN+rVV10 is usually too narrow, so it needn't be nearer the real one than the gap without.", "r²SCAN+rVV10 can choose the wrong magnetic order, or give one to a crystal that really has none."], "caution": "The crystal's structure or ground state is in some doubt; see the notes after the results.", "values": {"filled_shells": {"Gd 5d": {"electrons_per_atom": 1.8, "centre_eV": null, "lower_mark_eV": null, "upper_mark_eV": -0.9}, "Gd 4f": {"electrons_per_atom": 7.1, "centre_eV": -4.46, "lower_mark_eV": -4.5, "upper_mark_eV": -4.4}, "I 5p": {"electrons_per_atom": 5.5, "centre_eV": -1.2, "lower_mark_eV": -2.3, "upper_mark_eV": -0.3}}, "shares_within_0.3_eV_of_the_valence_band_top_percent": {"I 5p": 98, "Gd 4f": 1, "Gd 5d": 1, "the rest": 1}, "shares_within_0.3_eV_of_the_conduction_band_bottom_percent": {"Gd 4f": 98, "I 5p": 1, "the rest": 1}, "shares_of_the_highest_filled_state_percent": {"I 5p": 99, "the rest": 1}, "shares_of_the_lowest_empty_state_percent": {"Gd 4f": 99, "the rest": 1}, "other_spins_edge_below_the_valence_band_top_eV": 0.08, "other_spins_edge_above_the_conduction_band_bottom_eV": 0.77, "top_and_bottom_have_opposite_spins": true}, "structure": {"cell": {"a": 7.632, "b": 13.127, "c": 7.721, "beta": 110.02}, "sites": [["Na", "2a", 0, 0, 0], ["Na", "2b", 0, 0.4977, 0.5], ["Li", "2a", 0, 0.6625, 0], ["Gd", "2a", 0, 0.333, 0], ["I", "4c", 0.2405, 0.5011, 0.2433], ["I", "4c", 0.2399, 0.6727, 0.7593], ["I", "4c", 0.2447, 0.3266, 0.7584]], "relaxed_in": "r²SCAN+rVV10", "starting_structure": "a calculated one, made by putting other elements into a structure from the Materials Project or the Crystallography Open Database and relaxing it with the learned potential PET-OMat"}, "ground_state": {"method": "r²SCAN+rVV10", "program": "our DFT code", "energy_above_hull_meV_per_atom": 8, "magnetic_order": "ferromagnetic", "kind_of_order_is_decided_in_this_method": false}, "notes_on_the_results": {"notes": ["Part of Gd 5d lies far down, among the s bands, which pull its lower mark down to −10.2 eV, and can pull its centre too, which comes out at −2.40 eV, so neither is given as a value.", "The remaining notes are on the crystal's structure and ground state.", "The magnetic order is undecided, since the lowest states are too close to rank with confidence. The spins lie 7.6 Å or more apart and hardly couple, so they would be paramagnetic at all but the lowest temperatures."]}, "run_times": {"this_property": ["Our DFT code, r²SCAN+rVV10 single point with density of states (10 atoms, 4×4×4 k-mesh, 648-point k-mesh for the density of states, spin-polarised): 3.8 min on 16 vCPUs (Intel Xeon)."]}}